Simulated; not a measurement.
{"formula": "RhIrB", "space_group": "P2_1/m", "property": "relaxed structure and formation energy", "method": {"name": "r²SCAN", "program": "dft", "known_error": "On alloys and other crystals with few anions or none in our tests, it missed measured formation enthalpies by 0.05 eV per atom and volumes by 1.5% on average. Its competing phases and elements may have used any of our builds. Put on one zero, their energies agreed within 0.13 meV per atom in nine of ten, but about one magnetic run in fifty ended in another state."}, "notes": ["A learned potential took the relaxation's first steps, and DFT finished it. No distortion of lower symmetry was looked for, except any that an order of spins or orbitals brings, so the crystal may be unstable against one.", "The values with spin–orbit coupling rest on a further run, with no atom moved. All the others leave it out.", "The hull is built from a list of measured and predicted phases of these elements, in the same method. Most of those were relaxed by a learned potential and then loosely by DFT, which in a few left the potential's cell as it was.", "In our tests the cohesive energies of 22 transition metals missed by 0.4 eV per atom on average, and a compound carries its elements' errors in proportion.", "The states at the Fermi level are averaged over about 0.1 eV.", "The formation energy is relative to fcc Rh, fcc Ir and α-rhombohedral B."], "structure": {"cell": {"a": 4.664, "b": 2.804, "c": 5.595, "beta": 104.64}, "sites": [["Rh", "2e", 0.2322, 0.25, 0.4469], ["Ir", "2e", 0.2322, 0.25, 0.9613], ["B", "2e", 0.6045, 0.25, 0.2717]], "relaxed_in": "r²SCAN", "before_relaxation": {"source": "a calculated one from the Alexandria database", "space_group": "P2_1/m", "cell": {"a": 4.685, "b": 2.824, "c": 5.667, "beta": 104.83}, "sites": [["Rh", "2e", 0.232, 0.25, 0.4461], ["Ir", "2e", 0.2328, 0.25, 0.9626], ["B", "2e", 0.6074, 0.25, 0.2732]]}}, "values": {"formation_energy_eV_per_atom": -0.273, "energy_above_hull_meV_per_atom": 17, "cohesive_energy_eV_per_atom": 6.53, "band_gap_eV": 0.0, "states_at_fermi_level_per_eV_per_atom": 0.57, "unenhanced_sommerfeld_coefficient_mJ_per_K2_per_mol_of_atoms": 1.34, "density_g_per_cm3": 14.35, "volume_Å3_per_atom": 11.8, "magnetic_order": "none", "formation_energy_with_spin_orbit_eV_per_atom": -0.265, "band_gap_with_spin_orbit_eV": 0.0, "states_at_fermi_level_with_spin_orbit_per_eV_per_atom": 0.58, "dimensions_of_bonding": 3, "is_polar": false, "nearest_neighbours_Å": {"Rh–B": 2.1, "Ir–B": 2.12}, "neighbours": {"Rh": "3 B (2 at 2.10 and 1 at 2.20 Å), 4 Ir (1 at 2.72, 1 at 2.88 and 2 at 3.06 Å) and 6 Rh (2 at 2.77, 2 at 2.79 and 2 at 2.80 Å) [1 more B at 2.84 Å]", "Ir": "3 B (1 at 2.12 and 2 at 2.18 Å), 6 Ir (2 at 2.71 and 4 at 2.80 Å) and 4 Rh (1 at 2.72, 1 at 2.88 and 2 at 3.06 Å)", "B": "3 Rh (2 at 2.10 and 1 at 2.20 Å) and 3 Ir (1 at 2.12 and 2 at 2.18 Å) [BRh₃Ir₃ trigonal prism]"}, "lowest_mixture_of_other_formulas": [{"formula": "RhB", "space_group": "P6_3/mmc", "share_of_atoms": 0.667, "formation_energy_eV_per_atom": -0.435, "structure_is_from": "the Materials Project"}, {"formula": "Ir", "share_of_atoms": 0.333}], "energy_above_that_mixture_meV_per_atom": 17}, "notes_on_the_results": {"notes": ["Another structure of this formula, one from Alexandria in space group Pnma, lies 3 meV per atom below the crystal, which counts as a tie, and has nearly the same volume.", "No lower state came from starting with parallel or opposed spins."]}, "run_times": {"relaxation_and_ground_state": ["The learned potential PET-MAD, first guess at the structure, which DFT may not use (6 atoms): 11 s on 4 vCPUs (AMD EPYC).", "r²SCAN single point, 9 runs (6 atoms): from 7 s (420 k-points, light settings) to 18 s (420 k-points, spin-polarised, light settings) on 4 vCPUs (AMD EPYC), summing to 1.9 min.", "r²SCAN single point, 4 runs (12 atoms, spin-polarised, light settings): from 9 s to 11 s (both of those: 240 k-points) on 16 vCPUs (AMD EPYC), summing to 40 s.", "r²SCAN relaxation, 2 runs (6 atoms): 8 s (540 k-points, 7 steps) and 13 s (1,232 k-points, 5 steps) on 16 vCPUs (AMD EPYC).", "r²SCAN single point with band energies (6 atoms, 588 k-points, bands at 798 k-points): 8 s on 16 vCPUs (AMD EPYC).", "r²SCAN single point with density of states (6 atoms, 288 k-points, 2,304-point k-mesh for the density of states): 8 s on 16 vCPUs (AMD EPYC).", "r²SCAN+SOC single point with density of states (6 atoms, 288 k-points, 2,304-point k-mesh for the density of states): 30 s on 16 vCPUs (AMD EPYC).", "Together these used 37 vCPU-minutes."]}}